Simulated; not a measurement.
{"formula": "Au6Ga2Sn", "space_group": "C2/m", "property": "optical response and colour of a metal", "method": {"name": "r²SCAN", "program": "dft", "known_error": "In our tests on 21 metals, its reflectance near 633 nm missed the measured one by 4 percentage points in the median, but by 19 to 28 in copper, TiN and AuAl₂, and in an earlier test by 38 in VN."}, "notes": ["The spectrum is that of independent particles, without local fields or spin–orbit coupling. The free electrons' damping isn't calculated, but taken as 0.1 eV. The transitions between bands are smeared by 0.1 eV, and their lifetimes, which would smooth peaks and dips, are left out.", "A reflectance is a flat surface's at normal incidence, and the colour is that of its mirror reflection in daylight. They and ε are means over polarisations. The film is free-standing and has that mean ε, and the sunlight is AM1.5G. The sphere is far smaller than the wavelength, and a value for a range is a mean over photon energy.", "r²SCAN puts the filled d bands of Au too high, so any transitions from them begin too low, in a true metal by some tenths of an eV.", "The lowest plasmon is taken as the first energy at which ε₁ rises through zero with an ε₂ under 2, or under 5 if that zero is sharp. The strongest peak of energy loss can lie far higher. Over 8 eV ε₁ often grazes zero, so the plasmon can be many eV wide, and another zero could have counted. Its energy hasn't been tested against measurement."], "structure": {"cell": {"a": 8.173, "b": 4.613, "c": 9.316, "beta": 100.02}, "sites": [["Au", "4i", 0.098, 0, 0.7138], ["Au", "4i", 0.3511, 0, 0.0883], ["Au", "4i", 0.4079, 0, 0.6217], ["Ga", "4i", 0.2428, 0, 0.3518], ["Sn", "2a", 0, 0, 0]], "relaxed_in": "r²SCAN", "starting_structure": "a calculated one from the Alexandria database"}, "values": {"unscreened_plasma_energy_of_free_electrons_eV": 6.83, "least_unscreened_plasma_energy_over_polarisations_eV": 5.42, "polarisation_of_plasmon_and_onset": "in the direction in which the crystal conducts best", "lowest_plasmon_eV": 10.29, "interband_onset_eV": null, "reflectance_percent": {"450 nm": 67, "550 nm": 74, "633 nm": 75, "650 nm": 76}, "permittivity_at_633_nm": {"ε1": -17, "ε2": 17}, "interband_ε2": {"0.5 eV": 108, "0.75 eV": 71, "1 eV": 44, "1.25 eV": 27, "1.5 eV": 21, "2 eV": 16, "3 eV": 7.7, "5 eV": 4.8}, "plasmonic_quality_−ε1/ε2_at_633_nm": 1.0, "colour_CIELAB": {"L*": 89, "a*": -1, "b*": 5, "C*": 5}, "sunlight_absorbed_by_an_opaque_piece_percent": 23, "daylight_through_a_10_nm_film_percent": 25, "width_of_hyperbolic_range_eV": 0.0, "absorption_of_a_small_sphere_in_water_um2_per_um3": {"400 to 700 nm": 17, "700 to 1350 nm": 2.5}, "mean_interband_ε2_from_800_to_2500_nm": 49}, "ground_state": {"method": "r²SCAN", "program": "dft", "energy_above_hull_meV_per_atom": 56, "magnetic_order": "none"}, "notes_on_the_results": {"notes": ["The free electrons' plasma energy is 6.83 eV (7.7 along b, 7.2 at 5° from a and 5.4 nearly perpendicular to the ab plane). The plasmon is given for light polarised in the direction in which the crystal conducts best. With the transitions between bands, the lowest plasmon lies at 10.29 eV, where that polarisation's ε₁ rises through zero and ε₂, with the free electrons' part, is 2.0.", "For light polarised in the direction in which the crystal conducts best, the ε₂ of the transitions between bands is already over 1 at 0.3 eV, the lowest energy that is looked at, so no onset is given. A clear window, in which it stays under 1 just above the plasmon, is looked for only where the plasmon lies under 5 eV.", "At 633 nm, depending on the polarisation, the reflectance runs from 71 to 80%, a contrast of 9 points.", "The absorption of a small sphere of it in water has no strong, clear peak between 0.5 and 5 eV, but rises to 100 μm² per μm³ by 5 eV. The sphere's plasmon needs ε₁ near −3.5 and a small ε₂."]}, "run_times": {"this_property": ["r²SCAN single point with independent-particle optics (9 atoms, 384 k-points, 192-point k-mesh for the optics, 130 bands, k·p interpolation between the k-points): 87 s on 4 vCPUs (AMD EPYC)."]}}